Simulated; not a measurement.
{"formula": "SrCaPt", "space_group": "Pnma", "property": "optical response and colour of a metal", "method": {"name": "r²SCAN", "program": "dft", "known_error": "In our tests on 21 metals, its reflectance near 633 nm missed the measured one by 4 percentage points in the median, but by 19 to 28 in copper, TiN and AuAl₂, and in an earlier test by 38 in VN."}, "notes": ["The spectrum is that of independent particles, without local fields or spin–orbit coupling. The free electrons' damping isn't calculated, but taken as 0.1 eV. The transitions between bands are smeared by 0.1 eV, and their lifetimes, which would smooth peaks and dips, are left out.", "A reflectance is a flat surface's at normal incidence, and the colour is that of its mirror reflection in daylight. They and ε are means over polarisations. The film is free-standing and has that mean ε, and the sunlight is AM1.5G. The sphere is far smaller than the wavelength, and a value for a range is a mean over photon energy. The dip is the lowest clear local minimum from 390 to 750 nm, and its place is only rough.", "The lowest plasmon is taken as the first energy at which ε₁ rises through zero with an ε₂ under 2, or under 5 if that zero is sharp. The strongest peak of energy loss can lie far higher. Over 8 eV ε₁ often grazes zero, so the plasmon can be many eV wide, and another zero could have counted. Its energy hasn't been tested against measurement."], "values": {"unscreened_plasma_energy_of_free_electrons_eV": 2.5, "least_unscreened_plasma_energy_over_polarisations_eV": 2.42, "polarisation_of_plasmon_and_onset": "none, as they are those of the mean ε", "lowest_plasmon_eV": 8.63, "interband_onset_eV": null, "reflectance_percent": {"450 nm": 30, "550 nm": 59, "633 nm": 65, "650 nm": 65}, "permittivity_at_633_nm": {"ε1": -8.8, "ε2": 12}, "dip_in_reflectance": {"wavelength_nm": 430, "reflectance_percent": 26}, "interband_ε2": {"0.5 eV": 32, "0.75 eV": 35, "1 eV": 30, "1.25 eV": 32, "1.5 eV": 27, "2 eV": 11, "3 eV": 4.7, "5 eV": 6.0}, "plasmonic_quality_−ε1/ε2_at_633_nm": 0.75, "colour_CIELAB": {"L*": 81, "a*": -6, "b*": 26, "C*": 27}, "sunlight_absorbed_by_an_opaque_piece_percent": 43, "daylight_through_a_10_nm_film_percent": 45, "width_of_hyperbolic_range_eV": 0.0, "absorption_of_a_small_sphere_in_water_um2_per_um3": {"400 to 700 nm": 35, "700 to 1350 nm": 5.1}, "mean_interband_ε2_from_800_to_2500_nm": 32}, "structure": {"cell": {"a": 8.003, "b": 4.597, "c": 9.25}, "sites": [["Sr", "4c", 0.0265, 0.25, 0.1711], ["Ca", "4c", 0.1432, 0.25, 0.566], ["Pt", "4c", 0.2715, 0.25, 0.8789]], "relaxed_in": "r²SCAN", "starting_structure": "a guess, made by putting other elements into another crystal's structure, and relaxing or resizing it with learned potentials"}, "ground_state": {"method": "r²SCAN", "program": "dft", "energy_above_hull_meV_per_atom": 0, "magnetic_order": "none"}, "notes_on_the_results": {"notes": ["The free electrons' plasma energy is 2.50 eV (2.4 along a, 2.5 along b and 2.6 along c). The mean ε₁ first rises through zero at 0.41 eV, but with an ε₂ of 42 that is too damped to count as a plasmon. The lowest zero that is sharp, or has little loss, is the plasmon at 8.63 eV. By axis, the lowest plasmons are: 6.97 eV (a zero at 0.41 eV is too damped) along a, 2.77 eV (a zero at 0.48 eV is too damped) along b and none under 8 eV (a zero at 0.36 eV is too damped) along c.", "Up to 8 eV, the mean ε₂ of the transitions between bands has local peaks of 7.6 at 3.9 eV and 2.2 at 7.2 eV. It is already over 1 at 0.3 eV, the lowest energy that is looked at, so no onset is given. A clear window, in which it stays under 1 just above the plasmon, is looked for only where the plasmon lies under 5 eV.", "At 633 nm, depending on the polarisation, it reflects 62% along a, 63% along b and 69% along c, a contrast of 7 points.", "Between 0.5 and 5 eV, a small sphere of it in water absorbs with its most prominent peak at 2.60 eV, where its cross-section for each volume is 70 μm² per μm³ and ε is −2.9 + 2.6i for the polarisation that absorbs most. The sphere's plasmon needs ε₁ near −3.5 and a small ε₂.", "From 4.25 eV to 4.62 eV, ε₁ is negative for one polarisation and positive for another, and that is the widest of several such stretches. But to count as hyperbolic it has to be larger in size than ε₂ in both, and no such range is 0.05 eV wide. Within that stretch it comes nearest at 4.49 eV, where ε is −0.12 + 5.6i along a, 0.58 + 5.6i along b and −0.50 + 4.9i along c."]}, "run_times": {"this_property": ["r²SCAN single point with independent-particle optics (12 atoms, 168 k-points, 84-point k-mesh for the optics, 230 bands, k·p interpolation between the k-points): 2.6 min on 4 vCPUs (AMD EPYC)."]}}